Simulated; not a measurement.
{"formula": "MnRh4Zn2Ge", "space_group": "P4/mmm", "property": "Bader charges", "method": {"name": "r²SCAN, with Bader's analysis of the density", "program": "our DFT code", "known_error": "In our tests on over 100 crystals, our DFT code's and VASP's mean charges of an element differed by 0.01 e in the median, and by about 0.3 e at most, in perchlorates, where our DFT code's match a calculation with all the electrons."}, "notes": ["Sites are numbered by element in the order of the structure's list, and are given only where an element's atoms differ by 0.05 e or more.", "A Bader charge is not an oxidation state: in a salt it's usually smaller, and in an alloy it also counts how the atoms share the space.", "Our own script averages the atoms' charges, and gives any maximum of the density on a bond between two like atoms of a non-metal or metalloid to those atoms.", "Electrons between the atoms, as in an electride, count as an atom's unless the density has a maximum there.", "The remaining notes are on the crystal's structure and ground state.", "r²SCAN can give a metal moments that are too large, or that the real one lacks, and can choose the wrong order."], "values": {"mean_charges_e": {"Mn": 0.88, "Rh": -0.57, "Zn": 0.47, "Ge": 0.46}, "charges_of_unlike_sites_e": {"Zn1": 0.51, "Zn2": 0.43}, "mean_basin_volumes_Å3": {"Mn": 10.2, "Rh": 16.2, "Zn": 10.4, "Ge": 12.1}}, "structure": {"cell": {"a": 4.232, "c": 6.03}, "sites": [["Mn", "1a", 0, 0, 0], ["Rh", "4i", 0, 0.5, 0.2586], ["Zn", "1b", 0, 0, 0.5], ["Zn", "1c", 0.5, 0.5, 0], ["Ge", "1d", 0.5, 0.5, 0.5]], "relaxed_in": "r²SCAN", "starting_structure": "a calculated one from the Open Quantum Materials Database"}, "ground_state": {"method": "r²SCAN", "program": "our DFT code", "energy_above_hull_meV_per_atom": 10, "magnetic_order": "antiferromagnetic"}, "run_times": {"this_property": ["Our DFT code, r²SCAN single point with Bader charges (16 atoms, 400 k-points, spin-polarised): 38 s on 16 vCPUs (AMD EPYC)."]}}